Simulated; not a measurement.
{"formula": "SrCu2GaAl", "space_group": "Imm2", "property": "relaxed structure and formation energy", "method": {"name": "r²SCAN", "program": "dft", "known_error": "On alloys and other crystals with few anions or none in our tests, it missed measured formation enthalpies by 0.05 eV per atom and volumes by 1.5% on average. Its competing phases and elements may have used any of our builds. Put on one zero, their energies agreed within 0.13 meV per atom in nine of ten, but about one magnetic run in fifty ended in another state."}, "notes": ["A learned potential took the relaxation's first steps, and DFT finished it. No distortion of lower symmetry was looked for, except any that an order of spins or orbitals brings, so the crystal may be unstable against one.", "The hull is built from a list of measured and predicted phases of these elements, in the same method. Most of those were relaxed by a learned potential and then loosely by DFT, which in a few left the potential's cell as it was.", "In our tests the cohesive energies of 22 transition metals missed by 0.4 eV per atom on average, and a compound carries its elements' errors in proportion.", "The states at the Fermi level are averaged over about 0.1 eV.", "A label such as Cu1 counts that element's sites, in the structure's order.", "The formation energy is relative to fcc Sr (ferromagnetic in r²SCAN, unlike the real metal; the moments lower that metal by about 8 meV per Sr atom), fcc Cu, α-Ga and fcc Al.", "Our list of phases has no other structure of this formula, so none was compared."], "structure": {"cell": {"a": 4.284, "b": 4.322, "c": 10.309}, "sites": [["Sr", "2a", 0, 0, 0], ["Cu", "2a", 0, 0, 0.3751], ["Cu", "2b", 0, 0.5, 0.2465], ["Ga", "2a", 0, 0, 0.6201], ["Al", "2b", 0, 0.5, 0.7554]], "relaxed_in": "r²SCAN", "before_relaxation": {"source": "a calculated one from the Alexandria database", "space_group": "Imm2", "cell": {"a": 4.27, "b": 4.321, "c": 10.584}, "sites": [["Sr", "2a", 0, 0, 0], ["Cu", "2a", 0, 0, 0.3786], ["Cu", "2b", 0, 0.5, 0.2469], ["Ga", "2a", 0, 0, 0.6188], ["Al", "2b", 0, 0.5, 0.7572]]}}, "values": {"formation_energy_eV_per_atom": -0.244, "energy_above_hull_meV_per_atom": 123, "cohesive_energy_eV_per_atom": 3.45, "band_gap_eV": 0.0, "states_at_fermi_level_per_eV_per_atom": 0.42, "unenhanced_sommerfeld_coefficient_mJ_per_K2_per_mol_of_atoms": 0.99, "density_g_per_cm3": 5.42, "volume_Å3_per_atom": 19.09, "magnetic_order": "none", "dimensions_of_bonding": 3, "is_polar": true, "nearest_neighbours_Å": {"Cu–Al": 2.47, "Cu–Ga": 2.51, "Sr–Ga": 3.28}, "neighbours": {"Sr": "4 Ga at 3.28 Å, 8 Cu (4 at 3.30, 2 at 3.34 and 2 at 3.38 Å) and 4 Al (2 at 3.32 and 2 at 3.39 Å)", "Cu1": "2 Al at 2.47 Å, 1 Ga at 2.52 Å, 2 Cu at 2.54 Å and 4 Sr at 3.30 Å", "Cu2": "2 Ga at 2.51 Å, 2 Cu at 2.54 Å, 4 Al at 3.04 Å and 4 Sr (2 at 3.34 and 2 at 3.38 Å) [distorted cuboctahedron]", "Ga": "3 Cu (2 at 2.51 and 1 at 2.52 Å), 2 Al at 2.57 Å and 4 Sr at 3.28 Å", "Al": "6 Cu (2 at 2.47 and 4 at 3.04 Å), 2 Ga at 2.57 Å and 4 Sr (2 at 3.32 and 2 at 3.39 Å) [distorted cuboctahedron]"}, "lowest_mixture_of_other_formulas": [{"formula": "SrCu7Al6", "space_group": "Cmcm", "share_of_atoms": 0.467, "formation_energy_eV_per_atom": -0.351, "structure_is_by_analogy": true}, {"formula": "SrCu2Ga", "space_group": "R-3m", "share_of_atoms": 0.333, "formation_energy_eV_per_atom": -0.279, "structure_is_from": "the Materials Project"}, {"formula": "SrGa2", "space_group": "P6/mmm", "share_of_atoms": 0.117, "formation_energy_eV_per_atom": -0.602, "structure_is_from": "the Materials Project"}, {"formula": "Sr8Ga7", "space_group": "P2_13", "share_of_atoms": 0.083, "formation_energy_eV_per_atom": -0.481, "structure_is_from": "the Materials Project"}], "energy_above_that_mixture_meV_per_atom": 123}, "notes_on_the_results": {"notes": ["No lower state came from starting with parallel spins."]}, "run_times": {"relaxation_and_ground_state": ["The learned potential PET-MAD, first guess at the structure, which DFT may not use (5 atoms): 11 s on 4 vCPUs (AMD EPYC).", "r²SCAN single point, 5 runs (5 atoms): from 8 s (320 k-points, light settings) to 23 s (960 k-points) on 4 vCPUs (Intel Xeon), summing to 82 s.", "r²SCAN relaxation (5 atoms, 432 k-points, 6 steps): 17 s on 4 vCPUs (Intel Xeon).", "r²SCAN relaxation (5 atoms, 960 k-points, 5 steps): 16 s on 16 vCPUs (Intel Xeon).", "r²SCAN single point with band energies (5 atoms, 480 k-points, bands at 348 k-points): 20 s on 4 vCPUs (Intel Xeon).", "Together these used 13 vCPU-minutes."]}}